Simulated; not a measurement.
{"formula": "CaGa4O7", "space_group": "C2/c", "property": "point defect", "of": {"defect": "interstitial O"}, "method": {"name": "r²SCAN supercell at one k-point, searched from several starting structures in PBEsol, corrected for its size, and set against HSE06's band edges", "program": "VASP 6.6.1, with our DFT code for the band edges and the permittivity, and pydefect 0.10.1 for the correction"}, "notes": ["Charges from +2 to −2 were calculated, in a supercell of 96 atoms whose images lie 10.7 Å apart. There, at one mean-value k-point, away from Γ, VASP relaxed 15 defect structures with PBEsol, and then, with r²SCAN, the best at each charge that the defect held. A relaxation stops, often at its first step in the second functional, once it is predicted to gain under 4 meV more in the first or 8 meV in the second, and that gain is counted. One that runs out of steps may have up to 50 meV left. The size correction (after Kumagai and Oba) uses a static permittivity of 7.0 to 15.1 by axis.", "Each charge's spin was chosen at a k-point that splits degenerate levels, and in PBEsol unless another came close there, so a higher one may be the true one. Only its likeliest places were calculated, so a lower one may have been missed. Only the nearest neighbours are listed, so longer bonds may be left out.", "The remaining notes are on the crystal's structure and ground state.", "The gap in r²SCAN is typically 20 to 30% too narrow, by our tests."], "caution": "Some of these results are doubtful; see the notes after them.", "values": {"stable_charges": null, "transition_levels": null, "formation_energy_with_fermi_level_at_valence_band_top_eV": null, "formation_energy_with_fermi_level_in_mid_gap_eV": null}, "structure": {"cell": {"a": 13.113, "b": 9.119, "c": 5.617, "beta": 104.78}, "sites": [["Ca", "4e", 0, 0.2066, 0.25], ["Ga", "8f", 0.121, 0.4365, 0.7447], ["Ga", "8f", 0.16, 0.0852, 0.8134], ["O", "4e", 0, 0.464, 0.25], ["O", "8f", 0.1136, 0.25, 0.6355], ["O", "8f", 0.1141, 0.0659, 0.0935], ["O", "8f", 0.1929, 0.4384, 0.0801]], "relaxed_in": "r²SCAN", "starting_structure": "a measured one from the Crystallography Open Database"}, "ground_state": {"method": "r²SCAN", "program": "our DFT code", "energy_above_hull_meV_per_atom": 0, "magnetic_order": "none"}, "notes_on_the_results": {"notes": ["The band edges are HSE06's, by our DFT code, 4.5 eV apart. Aligned by the mean electrostatic potential, HSE06's valence-band top lies 0.79 eV below r²SCAN's, and its conduction-band bottom 0.38 eV above r²SCAN's, whose gap is 3.30 eV with the supercell's settings. Unless it is said below, a deep level stays put while those edges move, so its depth changes by that edge's shift.", "The defect's levels aren't settled, since at a charge of +2, +1 and −2 the whole cell rearranged. Started from the same rearrangement, the perfect supercell gains nothing that matters in PBEsol, so the rearrangement is the defect's own, and reaches too far for this cell.", "The study goes on without counting those runs of the defect, so none of the numbers below is settled. That leaves no calculated state at a charge of +2 and +1, though one there may be stable. It may lie far lower, so any formation energy below may be far too high, and any charge beyond those that were calculated is a guess. As the Fermi level rises through the gap, the defect's charge goes from 0 to −1, then −2. (0/−1) lies 2.24 eV above the valence-band top and 2.24 eV below the conduction-band bottom. (−1/−2) lies 2.77 eV above the valence-band top and 1.70 eV below the conduction-band bottom.", "At a charge of −2, it has 4 Ga at 1.98 to 2.49 Å and 2 Ca at 2.53 to 2.77 Å, and 2 O atoms have moved 0.8 Å away from it. At a charge of −1, with one unpaired electron and 85% of the atoms' spin on two O, it has 3 Ga at 2.05 to 2.26 Å, 1 O at 2.20 Å and 1 Ca at 2.43 Å, and one O atom has moved 0.8 Å away from it. At a charge of 0, it has 1 O at 1.58 Å.", "Formation energy, not settled: 2.60 eV with the Fermi level in mid-gap (2.60 eV at the valence-band top and −1.34 eV at the conduction-band bottom), under the conditions of growth that favour the defect most, with a chemical potential, counted from the element at 0 K, of −1.10 eV for O, in equilibrium with O₂ gas at 1000 K and 1 bar. Under the conditions that favour it least, it costs 2.28 eV more. Where the energy is below zero, the defect would form until it had moved the Fermi level.", "At a charge of −1 the defect can capture a hole from the valence-band top, which frees 2.24 eV. Its luminescence isn't settled, since its levels aren't, so these numbers are only for information. The atoms then move, by 6.8 amu^½ Å in mass-weighted distance, and give 1.88 eV to phonons, so the emission peaks at 0.36 eV. Of that relaxation, 0.29 eV is the correction for the cell's size, mostly for the ions' polarisation beyond it. The motion and its forces are only those within the cell. By the forces that set off that motion, the phonons' mean energy is 22 meV, and so the Huang–Rhys factor is 84. That makes the band 0.48 eV wide at half its height in the cold, and 0.76 eV at 300 K. The two states' parabolas cross 0.02 eV up, which is the classical barrier to capture without light. Any error in HSE06's gap passes into these energies.", "At a charge of +2, +1, 0 and −2 at least one starting structure didn't settle, or rearranged the whole cell, and is left out.", "These further numbers aren't settled. States at a charge of +2, +1 and −2 aren't counted, since the whole cell rearranged. If they are counted, then by r²SCAN's own states, at +2, +1, 0, −1 and −2, (+2/+1) lies 0.18 eV above the valence-band top, (+1/0) lies 0.87 eV above the valence-band top and (−1/−2) lies 1.91 eV below the conduction-band bottom."], "on_the_method": {"known_error": "This sort of defect wasn't checked systematically, but donors' levels deeper than 0.1 eV were 0.4 eV from measured ones on average, and anion vacancies' 0.6 eV; formation energies were 0.5 eV off for Schottky and Frenkel pairs, nearly all in halides, and a like calculation of neutral oxygen vacancies was 0.8 eV off."}}, "run_times": {"this_property": ["Our DFT code, r²SCAN single point (24 atoms, 32 k-points): 11 s on 4 vCPUs (Intel Xeon 6975P-C).", "Our DFT code, HSE06 single point with band energies (24 atoms, 24 k-points, bands at 1 k-point): 82 s on 16 vCPUs (AMD EPYC).", "Our DFT code, r²SCAN single point with band energies (24 atoms, 60 k-points, bands at 4 k-points): 18 s on 4 vCPUs (Intel Xeon 6975P-C).", "Our DFT code, r²SCAN DFPT Γ-point phonons, permittivity and Born charges with their ground state (24 atoms, 32 k-points, further k-points of its own for the field's response): 77 s on 16 vCPUs (AMD EPYC).", "pydefect, finite-size charge corrections, 16 runs: 2 to 3 s each on 4 vCPUs, summing to 41 s.", "Its runs, timed or not, include those on the perfect crystal, and any on an element, but not those behind its hull of competing phases."]}}